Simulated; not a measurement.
{"material": "Y(0001) on LiTaO₃(10−10) (lithium niobate structure)", "family": "metal films on ceramics with which they would react", "design": {"metal": "Y(0001)", "substrate": "LiTaO3(10-10)"}, "interface": "Y(0001) on LiTaO₃(10−10) (lithium niobate structure)", "metal_structure": "hcp", "model": "A clean film on a clean face, at 0 K. It is strained to a common cell with at least six of its atoms to a layer, and never to a smaller one or a multiple of that, even where the two lattices match, so it usually meets the face at many different sites. The work of adhesion is the work to part them, or twice the metal's surface energy if that is less. The contact angle follows from it by the Young–Dupré equation.", "method": "r²SCAN+rVV10 with PAW at 450 eV, in the DFT code. The learned potential PET-MAD searched for the face's reconstruction and the film's placing, and DFT relaxed the lowest that it found, with the ceramic's lower half held and the film's outer layers rigid. There is no dipole correction. The metal's surface energy is for the film's own strain, by r²SCAN+rVV10, with its own PAW datasets and a smooth cutoff centred on 300 eV. The crystal was strained in the plane as the film is, and its planes' spacing was relaxed. A slab of eight such planes, with one cell in the plane and so no room to reconstruct, was relaxed along its normal, and counted from that crystal. Left free, its planes had moved sideways by under 0.5 Å. With no strain that method gives 1.21 J/m², against 1.21 at 450 eV in the DFT code. Each material's crystal, the ceramic's surface energy and an insulator's band edges were calculated once beforehand, and aren't among this design's timed runs. The crystals and edges are from the DFT code, and a surface energy whose method isn't given above is from the DFT code.", "check_against_measurements": {"summary": "This method failed its check. On 45 pairs that would react, changes in the work of adhesion were 1.3 J/m² from those of liquid drops, mostly read at second hand, where 0.45 was allowed and predicting none gives 0.94. Under half of the large changes had the right sign. The drops' works were divided by 0.78, for temperature. A real drop lies on the products of its reaction, while this film lies on the unreacted crystal. The angle was not scored, and the height and any barrier are unchecked.", "properties": {}}, "warnings": ["A barrier below about 1 eV may be no barrier at all, since r²SCAN's Fermi level stops near its own conduction edge, which lies up to 0.8 eV below HSE06's.", "There is no Hubbard U, and no spin unless the metal is a magnet, so electrons that pass to the oxide's cations are poorly described."], "caution": "Some of these results are doubtful; see the notes after them.", "work_of_adhesion_J_per_m2": 2.02, "work_to_part_J_per_m2": 2.02, "work_to_part_before_sides_relax_J_per_m2": 3.52, "work_to_part_by_PET_MAD_J_per_m2": 1.64, "given_back_as_sides_relax_J_per_m2": {"film": 0.21, "ceramic": 1.29}, "contact_angle_degrees": 41, "metal_surface_energy_J_per_m2": 1.15, "ceramic_surface_energy_mean_of_both_faces_J_per_m2": null, "first_layer_above_highest_ceramic_atom_angstrom": 1.0, "first_layer_to_nearest_ceramic_atom": {"Y–O": {"least_angstrom": 2.15, "mean_angstrom": 2.26, "film_atoms": 11, "film_atoms_near_the_least": 11, "near_means_within_angstrom": 0.35}, "Y–Li": {"least_angstrom": 2.85, "mean_angstrom": 3.42, "film_atoms": 11, "film_atoms_near_the_least": 4, "near_means_within_angstrom": 0.35}, "Y–Ta": {"least_angstrom": 3.01, "mean_angstrom": 3.4, "film_atoms": 11, "film_atoms_near_the_least": 8, "near_means_within_angstrom": 0.35}}, "in_the_top_angstrom_of_a_cell_of_the_bare_face": "4 O and 2 Li", "area_angstrom2": 140.8, "film_principal_strains": [0.0773, 0.0206], "angle_as_laid_between_film_shortest_in_plane_bond_and_face_shortest_repeat_degrees": 18.6, "k_mesh": [3, 2, 1], "electron_barrier_with_HSE06_edges_eV": 0.54, "ceramic_HSE06_gap_on_its_mesh_eV": 5.48, "barrier_range_over_the_middle_atoms_eV": 0.94, "barrier_definition": "The bulk's HSE06 conduction edge, lined up on the electrostatic potential at the slab's middle atoms, less the slab's r²SCAN+rVV10 Fermi level. The range is the span of those atoms' line-ups. That span is between single sites of a thin, relaxed slab, and isn't the mean's error. In 173 test designs the innermost atoms alone moved the mean by at most about 0.25 eV.", "bulk_HSE06_and_r2SCAN_edges_seconds_on_16_CPUs": 25, "crystals": ["LiTaO₃ is indexed in R3c, with a = 5.116 Å, c = 13.763 Å, as DFT relaxed it. It started from the Crystallography Open Database's entry 2101846, which PET-MAD relaxed first."], "structure_relaxed_by_PET_MAD": {"cell_angstrom": [[-3.565, 9.59, 0.0], [-12.901, -4.795, 0.0], [0.0, 0.0, 30.219]], "elements": ["O", "O", "O", "O", "O", "O", "O", "O", "Li", "Li", "Li", "Li", "Ta", "Ta", "Ta", "Ta", "O", "O", "O", "O", "O", "O", "O", "O", "O", "O", "O", "O", "Li", "Li", "Li", "Li", "Ta", "Ta", "Ta", "Ta", "O", "O", "O", "O", "O", "O", "O", "O", "O", "O", "O", "O", "Li", "Li", "Li", "Li", "Ta", "Ta", "Ta", "Ta", "O", "O", "O", "O", "O", "O", "O", "O", "O", "O", "O", "O", "Li", "Li", "Li", "Li", "Ta", "Ta", "Ta", "Ta", "O", "O", "O", "O", "O", "O", "O", "O", "O", "O", "O", "O", "Li", "Li", "Li", "Li", "Ta", "Ta", "Ta", "Ta", "O", "O", "O", "O", "O", "O", "O", "O", "O", "O", "O", "O", "Li", "Li", "Li", "Li", "Ta", "Ta", "Ta", "Ta", "O", "O", "O", "O", "Y", "Y", "Y", "Y", "Y", "Y", "Y", "Y", "Y", "Y", "Y", "Y", "Y", "Y", "Y", "Y", "Y", "Y", "Y", "Y", "Y", "Y", "Y", "Y", "Y", "Y", "Y", "Y", "Y", "Y", "Y", "Y", "Y", "Y", "Y", "Y", "Y", "Y", "Y", "Y", "Y", "Y", "Y", "Y"], "positions_angstrom": [[-14.288, -0.324, 5.5], [-16.07, 4.471, 5.5], [-6.363, -1.895, 5.5], [-8.145, 2.9, 5.5], [-5.072, 1.772, 6.428], [-6.854, 6.567, 6.428], [-10.917, -2.257, 6.429], [-12.699, 2.538, 6.429], [-4.537, -1.643, 6.149], [-6.32, 3.152, 6.149], [-14.524, 5.474, 6.149], [-12.741, 0.679, 6.149], [-10.691, 6.73, 6.781], [-8.908, 1.935, 6.781], [-0.813, -0.092, 6.781], [-2.596, 4.704, 6.781], [-9.426, 0.166, 6.499], [-11.209, 4.961, 6.499], [-2.361, 0.91, 6.499], [-4.143, 5.705, 6.499], [-8.408, -1.944, 7.792], [-10.19, 2.851, 7.792], [-2.968, 3.173, 7.793], [-4.751, 7.968, 7.793], [-12.737, -3.861, 8.012], [-14.519, 0.934, 8.012], [-7.499, 1.798, 8.012], [-9.281, 6.593, 8.012], [-1.18, 2.362, 8.211], [-2.962, 7.157, 8.211], [-7.583, -0.162, 8.21], [-9.366, 4.633, 8.21], [-3.961, 1.321, 7.727], [-5.744, 6.116, 7.727], [-10.369, -1.19, 7.727], [-12.152, 3.605, 7.727], [-4.291, -0.567, 7.999], [-6.073, 4.228, 7.999], [-11.852, 0.025, 8.0], [-13.634, 4.82, 8.0], [-5.011, 1.967, 9.244], [-6.793, 6.762, 9.244], [-10.742, -2.364, 9.244], [-12.524, 2.431, 9.244], [-9.138, 0.026, 9.415], [-10.92, 4.821, 9.415], [-2.234, 1.204, 9.415], [-4.017, 5.999, 9.415], [-8.635, -3.21, 9.463], [-10.417, 1.586, 9.463], [-2.185, -0.812, 9.463], [-3.967, 3.983, 9.463], [-11.43, -4.249, 9.463], [-13.212, 0.546, 9.463], [-4.98, -1.851, 9.463], [-6.762, 2.944, 9.463], [-13.529, -1.327, 9.662], [-15.312, 3.468, 9.662], [-6.443, -0.639, 9.662], [-8.226, 4.156, 9.662], [-12.718, -3.613, 10.788], [-14.493, 1.136, 10.779], [-7.306, 1.629, 10.771], [-9.11, 6.469, 10.823], [-3.992, -0.795, 10.88], [-5.759, 3.986, 10.939], [-11.79, 0.374, 10.85], [-13.6, 5.237, 10.879], [-5.158, 0.823, 10.702], [-6.838, 5.638, 10.775], [-11.605, -1.598, 10.738], [-13.325, 3.305, 10.693], [-8.077, -0.314, 10.871], [-9.814, 4.588, 10.866], [-1.605, 2.145, 10.863], [-3.339, 6.912, 10.862], [-8.589, -2.12, 11.256], [-10.23, 2.694, 11.084], [-3.07, 3.357, 11.209], [-4.896, 8.056, 11.216], [-9.287, 0.461, 12.208], [-11.06, 5.201, 12.238], [-2.118, 0.854, 12.254], [-3.801, 5.629, 12.321], [-13.711, -1.539, 12.601], [-15.481, 3.212, 12.509], [-6.745, -0.639, 12.557], [-8.414, 4.103, 12.444], [-3.733, 9.532, 12.215], [-1.865, 4.832, 12.318], [-6.506, -2.56, 12.681], [-8.186, 2.232, 12.443], [-6.374, 8.595, 12.482], [-4.551, 3.808, 12.549], [-9.237, -3.549, 12.642], [-11.004, 1.456, 12.364], [-5.01, 1.862, 12.43], [-6.917, 6.688, 12.607], [-11.013, -2.686, 12.873], [-12.718, 2.505, 12.401], [-4.221, -0.582, 13.854], [-5.838, 4.504, 13.919], [-11.665, 0.095, 13.677], [-12.704, 4.756, 14.334], [-8.646, -2.248, 14.026], [-10.48, 2.376, 13.972], [-3.417, 3.243, 14.038], [-5.099, 8.416, 13.957], [-8.443, -0.404, 13.606], [-10.716, 4.284, 13.876], [-1.973, 2.075, 13.681], [-3.929, 7.015, 13.596], [-12.264, -1.718, 13.817], [-13.916, 3.357, 13.577], [-5.776, 0.623, 13.578], [-7.632, 5.299, 13.646], [-13.231, -3.067, 14.87], [-15.071, 3.578, 15.259], [-7.362, 1.498, 14.111], [-9.335, 5.846, 14.32], [-16.148, 7.59, 16.855], [-13.336, 4.54, 16.503], [-14.822, 10.772, 15.668], [-20.058, 7.45, 16.158], [-17.082, 4.407, 15.79], [-18.352, 11.057, 16.268], [-23.701, 6.626, 16.249], [-20.863, 3.899, 16.117], [-22.286, 10.152, 16.286], [-25.234, 2.971, 16.155], [-22.172, 0.6, 16.466], [-18.145, 8.716, 19.136], [-15.335, 5.457, 19.22], [-16.472, 11.925, 19.042], [-21.873, 8.169, 19.067], [-19.092, 5.205, 18.903], [-16.808, 2.097, 19.013], [-25.61, 7.716, 19.066], [-23.071, 4.552, 18.973], [-20.552, 1.714, 19.15], [-13.946, 9.059, 19.065], [-24.462, 1.173, 19.146], [-15.848, 7.728, 21.877], [-13.378, 4.676, 21.877], [-14.474, 11.215, 21.877], [-19.69, 7.292, 21.877], [-17.221, 4.24, 21.877], [-18.316, 10.779, 21.877], [-23.532, 6.856, 21.877], [-21.063, 3.805, 21.877], [-22.159, 10.343, 21.877], [-24.906, 3.369, 21.877], [-22.437, 0.317, 21.877], [-17.951, 8.6, 24.719], [-15.482, 5.548, 24.719], [-16.578, 12.087, 24.719], [-21.794, 8.164, 24.719], [-19.325, 5.112, 24.719], [-16.856, 2.061, 24.719], [-25.636, 7.728, 24.719], [-23.167, 4.676, 24.719], [-20.698, 1.625, 24.719], [-14.109, 9.036, 24.719], [-24.541, 1.189, 24.719]]}, "structure_relaxed_by_DFT": {"cell_angstrom": [[-3.565, 9.59, 0.0], [-12.901, -4.795, 0.0], [0.0, 0.0, 30.219]], "elements": ["O", "O", "O", "O", "O", "O", "O", "O", "Li", "Li", "Li", "Li", "Ta", "Ta", "Ta", "Ta", "O", "O", "O", "O", "O", "O", "O", "O", "O", "O", "O", "O", "Li", "Li", "Li", "Li", "Ta", "Ta", "Ta", "Ta", "O", "O", "O", "O", "O", "O", "O", "O", "O", "O", "O", "O", "Li", "Li", "Li", "Li", "Ta", "Ta", "Ta", "Ta", "O", "O", "O", "O", "O", "O", "O", "O", "O", "O", "O", "O", "Li", "Li", "Li", "Li", "Ta", "Ta", "Ta", "Ta", "O", "O", "O", "O", "O", "O", "O", "O", "O", "O", "O", "O", "Li", "Li", "Li", "Li", "Ta", "Ta", "Ta", "Ta", "O", "O", "O", "O", "O", "O", "O", "O", "O", "O", "O", "O", "Li", "Li", "Li", "Li", "Ta", "Ta", "Ta", "Ta", "O", "O", "O", "O", "Y", "Y", "Y", "Y", "Y", "Y", "Y", "Y", "Y", "Y", "Y", "Y", "Y", "Y", "Y", "Y", "Y", "Y", "Y", "Y", "Y", "Y", "Y", "Y", "Y", "Y", "Y", "Y", "Y", "Y", "Y", "Y", "Y", "Y", "Y", "Y", "Y", "Y", "Y", "Y", "Y", "Y", "Y", "Y"], "positions_angstrom": [[-14.288, -0.324, 5.5], [-16.07, 4.471, 5.5], [-6.363, -1.895, 5.5], [-8.145, 2.9, 5.5], [-5.072, 1.772, 6.428], [-6.854, 6.567, 6.428], [-10.917, -2.257, 6.429], [-12.699, 2.538, 6.429], [-4.537, -1.643, 6.149], [-6.32, 3.152, 6.149], [-14.524, 5.474, 6.149], [-12.741, 0.679, 6.149], [-10.691, 6.73, 6.781], [-8.908, 1.935, 6.781], [-0.813, -0.092, 6.781], [-2.596, 4.704, 6.781], [-9.426, 0.166, 6.499], [-11.209, 4.961, 6.499], [-2.361, 0.91, 6.499], [-4.143, 5.705, 6.499], [-8.408, -1.944, 7.792], [-10.19, 2.851, 7.792], [-2.968, 3.173, 7.793], [-4.751, 7.968, 7.793], [-12.737, -3.861, 8.012], [-14.519, 0.934, 8.012], [-7.499, 1.798, 8.012], [-9.281, 6.593, 8.012], [-1.18, 2.362, 8.211], [-2.962, 7.157, 8.211], [-7.583, -0.162, 8.21], [-9.366, 4.633, 8.21], [-3.961, 1.321, 7.727], [-5.744, 6.116, 7.727], [-10.369, -1.19, 7.727], [-12.152, 3.605, 7.727], [-4.291, -0.567, 7.999], [-6.073, 4.228, 7.999], [-11.852, 0.025, 8.0], [-13.634, 4.82, 8.0], [-5.011, 1.967, 9.244], [-6.793, 6.762, 9.244], [-10.742, -2.364, 9.244], [-12.524, 2.431, 9.244], [-9.138, 0.026, 9.415], [-10.92, 4.821, 9.415], [-2.234, 1.204, 9.415], [-4.017, 5.999, 9.415], [-8.635, -3.21, 9.463], [-10.417, 1.586, 9.463], [-2.185, -0.812, 9.463], [-3.967, 3.983, 9.463], [-11.43, -4.249, 9.463], [-13.212, 0.546, 9.463], [-4.98, -1.851, 9.463], [-6.762, 2.944, 9.463], [-13.529, -1.327, 9.662], [-15.312, 3.468, 9.662], [-6.443, -0.639, 9.662], [-8.226, 4.156, 9.662], [-12.704, -3.594, 10.78], [-14.498, 1.128, 10.748], [-7.287, 1.622, 10.751], [-9.074, 6.442, 10.775], [-3.984, -0.784, 10.835], [-5.764, 3.989, 10.887], [-11.772, 0.368, 10.795], [-13.599, 5.217, 10.824], [-5.15, 0.824, 10.704], [-6.841, 5.632, 10.782], [-11.688, -1.596, 10.685], [-13.393, 3.278, 10.7], [-8.087, -0.355, 10.887], [-9.822, 4.589, 10.895], [-1.634, 2.15, 10.882], [-3.367, 6.928, 10.884], [-8.638, -2.15, 11.211], [-10.206, 2.678, 11.034], [-3.076, 3.38, 11.158], [-4.894, 8.098, 11.138], [-9.265, 0.467, 12.18], [-11.06, 5.184, 12.245], [-2.121, 0.88, 12.243], [-3.82, 5.644, 12.309], [-13.713, -1.531, 12.557], [-15.445, 3.186, 12.462], [-6.772, -0.665, 12.514], [-8.456, 4.113, 12.446], [-3.684, 9.554, 12.288], [-1.898, 4.81, 12.3], [-6.778, -2.49, 13.077], [-8.207, 2.255, 12.414], [-6.36, 8.573, 12.486], [-4.568, 3.808, 12.56], [-9.281, -3.586, 12.622], [-11.006, 1.478, 12.349], [-4.974, 1.879, 12.403], [-6.846, 6.692, 12.564], [-11.047, -2.895, 13.043], [-12.722, 2.441, 12.352], [-4.198, -0.534, 13.795], [-5.881, 4.518, 13.839], [-11.513, 0.05, 13.632], [-12.686, 4.767, 14.323], [-8.54, -2.265, 13.962], [-10.481, 2.426, 13.912], [-3.369, 3.333, 13.996], [-5.012, 8.447, 13.853], [-8.459, -0.317, 13.635], [-10.757, 4.316, 13.924], [-1.949, 2.085, 13.689], [-3.834, 7.008, 13.658], [-12.289, -1.694, 13.792], [-13.877, 3.346, 13.569], [-5.822, 0.63, 13.519], [-7.734, 5.374, 13.626], [-13.229, -3.118, 14.828], [-15.099, 3.572, 15.149], [-7.406, 1.529, 14.019], [-9.393, 5.949, 14.348], [-16.219, 7.608, 16.77], [-13.385, 4.55, 16.437], [-14.84, 10.795, 15.614], [-20.024, 7.442, 16.086], [-17.091, 4.399, 15.756], [-18.302, 10.997, 16.18], [-23.641, 6.699, 16.135], [-20.981, 3.926, 16.032], [-22.285, 10.075, 16.1], [-24.969, 2.984, 16.067], [-22.173, 0.517, 16.462], [-18.107, 8.727, 19.124], [-15.361, 5.421, 19.16], [-16.393, 11.912, 18.992], [-21.83, 8.135, 18.969], [-19.137, 5.221, 18.845], [-16.766, 2.104, 18.9], [-25.581, 7.698, 19.036], [-23.01, 4.556, 18.988], [-20.513, 1.703, 19.104], [-13.9, 9.057, 18.959], [-24.435, 1.192, 19.08], [-15.845, 7.721, 21.792], [-13.376, 4.67, 21.792], [-14.472, 11.209, 21.792], [-19.688, 7.286, 21.792], [-17.219, 4.234, 21.792], [-18.314, 10.773, 21.792], [-23.53, 6.85, 21.792], [-21.061, 3.798, 21.792], [-22.157, 10.337, 21.792], [-24.904, 3.362, 21.792], [-22.435, 0.311, 21.792], [-17.949, 8.593, 24.634], [-15.48, 5.542, 24.634], [-16.576, 12.081, 24.634], [-21.792, 8.157, 24.634], [-19.323, 5.106, 24.634], [-16.854, 2.054, 24.634], [-25.634, 7.721, 24.634], [-23.165, 4.67, 24.634], [-20.696, 1.618, 24.634], [-14.107, 9.029, 24.634], [-24.538, 1.183, 24.634]]}, "notes_on_the_results": {"warnings": ["The ceramic's top, from which the height is taken, is at its highest O, and 0.34 Å above the bare face's. Of the atoms in its outer 1 Å, 6 of 12 O have risen by 0.12 to 0.41 Å, 4 of 12 O have sunk by 0.12 to 0.78 Å and 4 of 4 Li have sunk by 0.26 to 0.55 Å. The rest have kept their heights within 0.1 Å.", "To fit the cell, the film's area is enlarged by over 5%, and it's strained by over 7% in one direction, far more than a thick film would hold. The metal's surface energy is that strained film's. The comparison with measurements used unstrained ones, so it doesn't test this one.", "The work to part, the contact angle and any cap on the work of adhesion are the strained film's too. A thick film or a drop would shed the strain, and its values would need a less strained cell.", "By PET-MAD's energies of known phases, these two would react, by 0.67 eV an atom. This is their contact before any new phase has grown."], "why_null": "Values of ceramic_surface_energy_mean_of_both_faces_J_per_m2 that aren't known to be sound are left out."}, "run_times": ["search of a film's placings with PET-MAD (164 atoms): 294 s on 16 vCPUs (AMD EPYC).", "r²SCAN+rVV10 relaxation of a slab, 5 runs (44 to 164 atoms): 33 to 1,279 s each on 16 vCPUs (AMD EPYC, Intel Xeon).", "r²SCAN+rVV10 levels of a slab (164 atoms): 129 s on 16 vCPUs (Intel Xeon).", "r²SCAN+rVV10 relaxation of a metal's crystal and slab, 4 runs (2 to 8 atoms): 11 to 29 s each on 16 vCPUs (AMD EPYC, Intel Xeon)."]}